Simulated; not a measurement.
{"formula": "Li2CeThTe4", "space_group": "P2/m", "property": "magnetic ground state among collinear orders", "method": {"name": "r²SCAN+rVV10", "program": "dft", "known_error": "On compounds of Ce, Yb and the actinides in our tests, it told rightly whether a magnet has a net moment or is an antiferromagnet in 29 of 41, and gave moments to 30 of 43 that have no magnetic order. Its competing phases and elements may have used any of our builds. Put on one zero, their energies agreed within 0.13 meV per atom in nine of ten, but about one magnetic run in fifty ended in another state."}, "notes": ["The moments are spins alone, and a site's is that within a sphere whose radius is about 0.4 of its atom's shortest bond.", "r²SCAN leaves the 4f electron of trivalent Ce at the Fermi level, which can make an insulator a metal. A partly filled 4f shell has several states in r²SCAN, and a calculation can end in one that is up to 0.1 eV per atom above the lowest.", "r²SCAN+rVV10 can give a metal moments that are too large, or that the real one lacks, and can choose the wrong order.", "The moment on Ce is the spin alone, without the orbital moment, which opposes the spin and is usually larger."], "caution": "Some of these results are doubtful; see the notes after them.", "values": {"magnetic_order": "antiferromagnetic", "kind_of_order_is_decided_in_this_method": false, "net_moment_μB_per_formula_unit": 0.0, "site_moments_μB": {"Ce": [1.13, -1.13], "Th": [0.08, -0.08]}, "with_spin_orbit": {"sizes_of_spin_moments_μB": {"Ce": 1.11}}, "without_it_on_the_same_k_points": {"sizes_of_spin_moments_μB": {"Ce": 1.12}}, "list_of_orders": [{"order": "the ground state's order (spins opposed in none of the Ce–Ce pairs at 4.39 Å, all at 7.56 Å and none at 7.65 Å)", "energy_meV_per_magnetic_atom": -113}, {"order": "parallel spins", "energy_meV_per_magnetic_atom": 0}, {"order": "spins opposed in none of the Ce–Ce pairs at 4.39 Å, none at 7.56 Å and all at 7.65 Å", "energy_meV_per_magnetic_atom": 2.6}, {"order": "spins opposed in none of the Ce–Ce pairs at 4.39 Å, all at 7.56 Å and all at 7.65 Å", "energy_meV_per_magnetic_atom": 3.5}, {"order": "spins opposed in all of the Ce–Ce pairs at 4.39 Å, all at 7.56 Å and none at 7.65 Å", "energy_meV_per_magnetic_atom": 4.0}]}, "structure": {"cell": {"a": 7.559, "b": 4.389, "c": 7.646, "beta": 109.47}, "sites": [["Li", "1a", 0, 0, 0], ["Li", "1f", 0, 0.5, 0.5], ["Ce", "1e", 0.5, 0.5, 0], ["Th", "1g", 0.5, 0, 0.5], ["Te", "2m", 0.233, 0, 0.7398], ["Te", "2n", 0.2326, 0.5, 0.2476]], "relaxed_in": "r²SCAN+rVV10", "starting_structure": "a calculated one from the Alexandria database"}, "ground_state": {"method": "r²SCAN+rVV10", "program": "dft", "energy_above_hull_meV_per_atom": 55}, "notes_on_the_results": {"notes": ["The values with spin–orbit coupling rest on a further run, with no atom moved and the spins started along c. All the others leave it out. A first run with the coupling lost most or all of the spin moments, or their order, so the values with it are from a repeat, which started from larger moments and ended lower in energy. A small change in Ce's spin doesn't show that the coupling matters little.", "By their coarse meshes of k-points, the list's energies can be several meV off.", "The magnetic order is undecided, since the states that were compared may fill their orbitals differently. The values are for the one that ends lowest. Spins are parallel out to 4.39 Å, and opposed in all of the Ce–Ce pairs at 7.56 Å and in none at 7.65 Å. The spins form alternating (100) layers, 7.1 Å apart.", "This is the lowest state found from nine collinear starts. The list's distances and energies, per Ce, are from rougher runs with fewer k-points, on the structure relaxed from parallel spins. With the full k-points, and relaxed only where that promised a gain, this state lies 44 meV per Ce below parallel spins. Relaxing this order promised next to no gain, so its structure is the one to which the parallel start relaxed. The list leaves out further states, from +7.6 up.", "In our runs on such 4f spins, the parallel order and the best opposed one mostly lie within a few meV, so a difference this large probably comes from another filling of the 4f orbitals. So the order is in doubt.", "The list's differences are far larger than the final runs', so its states probably have other fillings of the orbitals, and those differences aren't couplings of the spins."]}}